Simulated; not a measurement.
{"film": "amorphous Ga–Zn oxide (Ga:Zn = 2:1)", "defect": "an oxygen vacancy", "method": "Plane-wave PAW DFT in VASP 6.6.1, with the potentials In_d, Ga_d_GW, Zn, O and H, at 450 eV, in a periodic amorphous cell of about 72 metal atoms, made self-consistent at the one k-point (¼, ¼, ¼). Each run begins with a rough one in PBEsol, which in a charged cell gives a BRMIX warning, as it starts from neutral atoms. Every run is a single point at a structure that r²SCAN relaxed in our DFT code, in a cell that a learned potential had quenched. A defect's structure is a minimum from a search about one site. It needn't be the lowest there, nor its charge the stable one. The cell has one defect for about 100 O, and a uniform background cancels any charge. Its O are matched to the perfect film's by the least movement, which also names any vacant site, and a distance from the defect is from the nearest of that site and its H. r²SCAN and LAK are meta-GGAs, and HSE06 is a screened hybrid. A shift is a core electron's binding energy, as XPS sees it, less its element's mean in the perfect cell. An initial-state shift has no hole, and is that of the depth of r²SCAN's 1s level, for the metals too. A shift with the hole comes from the cost in total energy of taking an electron from one atom's O 1s, In 3d, Ga 2p or Zn 2p shell and out of the cell, while the valence electrons relax, without spin, and the atoms and the other core electrons are held. That cost less the 1s level's depth is set against its mean over eight O, or two atoms of that metal, drawn at random from the perfect cell, and the difference is added to the initial-state shift. A defect's cell is aligned with the perfect one on the levels of the half of the atoms that lie furthest from the defect. The atoms described are any hydroxyl's O, the nearest metal to any H on metal and, where electrons are trapped, the nearby metal or pair of metals whose spheres gain most s electrons in r²SCAN. Beside an H, those must also match the metals that hold the electrons in our DFT code. If that leaves no O or no metal, the most changed one is added, which is that within 4 Å whose 1s level the defect moves most, up or down. In, Ga and Zn count as bonded to O within 2.65, 2.35 and 2.5 Å, and to H within 2.45, 2.2 and 2.25, and H to O within 1.3.", "film's_making": "The film is modelled by 8 cubic, periodic and stoichiometric cells of 168 atoms, with no surface and no hydrogen of their own. A learned potential cooled each from a melt, at 10 K/ps from 1,900 to 700 K, at no pressure. r²SCAN relaxed the cells to zero pressure, though a cube keeps a shear stress of about 1 GPa, and aged them: it put a vacancy (neutral, and +2) or a proton at each O, or a hydride beside each metal atom, relaxed, undid that and relaxed again, and kept any form that was over 0.04 eV lower with no O–O or metal–metal bond. A wider search can still find lower ones. A sputtered or ALD film isn't made so, and its structure may differ.", "known_errors": "An initial-state shift can have the wrong sign beside a defect: in our first 450 or so defects, r²SCAN's hole added 0.4 to 1.0 eV at a hydroxyl, and took 0.3 to 1.0 eV from a metal with trapped electrons, 0.2 ± 0.1 from a hydride's metal and 0.1 ± 0.2 from an O beside a vacancy. Beside a charged defect that was alone, with no free carriers, the shifts would be roughly 0.2 eV higher for each positive charge and lower for each negative one, which can be 100% of them, and that isn't added. The few drawn atoms leave the zero of the shifts with a hole unsure by about 0.04 eV, or 8% of a shift of 0.5 eV. In five defects' cells, a cutoff of 600 eV or four k-points moved r²SCAN's shifts by at most 0.01 eV, or 2% of their mean size. Between gases, such shifts were within about 5% of those of PySCF with all electrons, though each metal had only two or three gases. No larger cell was tried, and no second code has repeated a film.", "lab_check": "Against hydroxyls' measured O 1s shifts in eight crystalline hydroxides and oxyhydroxides, r²SCAN's were 14% (0.16 eV) off on average, mostly too small, which passes our bar of 25%. LAK's and HSE06's were 12% off. In amorphous InGaZnO₄, ZnGa₂O₄ and ZnAl₂O₄, seven separations of O 1s from a metal's line, less the same in that metal's own oxide, were 92% (0.23 eV) off in r²SCAN, which misses that bar, though the sources themselves scatter by 0.1 to 0.3 eV. The shifts of metal–metal bonds in GaSe and InSe had the right sign and were 33% too small, but are too few for a test. No shift at a vacancy or a hydride was checked.", "series": "XPS shifts: oxygen vacancies in amorphous Ga–Zn oxide (Ga:Zn = 2:1)", "cell": {"name": "cell 4, site 160", "atoms_with_no_defect": "Ga48 Zn24 O96", "side_Å": 12.8, "film's_density_g/cm³": 5.08}, "charge": "0", "metals_about_the_vacant_site_in_the_perfect_film": "Ga2Zn", "atoms_within_4_Å_of_the_defect_or_described_below,_by_their_numbers_in_this_cell,_xyz_in_Å": "the vacant site: 0.00 0.00 0.00; Ga 5: 0.32 0.91 -0.77; Ga 38: 0.87 -0.62 1.05; O 149: -0.80 1.03 -2.17; O 157: 0.28 -2.38 1.00; O 142: -0.13 2.61 0.16; Zn 52: -2.63 -0.46 0.30; O 158: 2.09 1.12 -1.61; O 110: 2.75 -0.69 0.77; O 101: -1.97 -0.78 2.05; O 97: 0.64 -0.35 2.91; O 122: -2.81 1.30 -0.38; O 79: -2.50 -2.10 -0.64; Ga 23: -1.99 2.83 0.26; O 90: -0.26 -1.75 -3.02; Zn 53: -1.46 -2.67 1.84; Ga 33: -1.42 -2.66 -2.01; Ga 15: 1.18 3.18 1.39; Ga 28: 0.89 -3.65 -0.10; Zn 64: 3.44 -1.55 -0.86; Ga 29: -0.12 1.08 -3.82; O 115: 2.86 2.59 0.95", "about_this_form": ["The film doesn't go back once this defect is undone, so its changes include a lasting rearrangement."], "atoms": [{"line": "O 1s of atom 79", "is": "the most changed O within 4 Å", "neighbours_(and_how_many_O_each_metal_has)": "Ga at 1.83 Å (4 O), Zn at 1.89 Å (3 O), Zn at 2.06 Å (4 O)", "from_the_defect_Å": 3.32, "in_the_perfect_film": "Ga at 1.81 Å (4 O), Zn at 1.93 Å (4 O), Zn at 2.01 Å (4 O)", "moved_from_there_Å": 0.14, "initial-state_shift_in_r²SCAN_eV": -0.42, "of_which_the_change_from_the_perfect_film_eV": 0.36, "shift_with_the_hole_eV": {"r²SCAN": -0.51, "LAK": -0.51, "HSE06": -0.55}}, {"line": "Ga 2p of atom 5", "is": "a metal with a share of the trapped electrons", "neighbours": "O at 1.79, 1.97 and 1.99 Å; nearest metal Ga at 2.44 Å", "from_the_defect_Å": 1.23, "in_the_perfect_film": "O at 1.79, 1.82, 1.89 and 1.90 Å; nearest metal Ga at 3.06 Å", "moved_from_there_Å": 0.61, "s_electrons_gained_in_r²SCAN": 0.1, "initial-state_shift_in_r²SCAN_eV": 0.07, "of_which_the_change_from_the_perfect_film_eV": 0.14, "shift_with_the_hole_eV": {"r²SCAN": -0.28, "LAK": -0.29, "HSE06": -0.32}}, {"line": "Ga 2p of atom 38", "is": "a metal with a share of the trapped electrons", "neighbours": "O at 1.85, 1.89 and 1.91 Å; nearest metal Ga at 2.44 Å", "from_the_defect_Å": 1.5, "in_the_perfect_film": "O at 1.83, 1.84, 1.85 and 1.87 Å; nearest metal Zn at 3.08 Å", "moved_from_there_Å": 0.38, "s_electrons_gained_in_r²SCAN": 0.1, "initial-state_shift_in_r²SCAN_eV": 0.07, "of_which_the_change_from_the_perfect_film_eV": 0.16, "shift_with_the_hole_eV": {"r²SCAN": -0.27, "LAK": -0.3, "HSE06": -0.32}}], "other_atoms_within_4_Å": {"columns": "the atom (and its neighbours), its distance from the defect in Å, its initial-state shift in r²SCAN, and the change in that from the perfect film, in eV", "rows": ["O 149 (Ga2) 2.53 -0.99 -0.33", "O 157 (Ga2Zn) 2.60 -0.14 0.10", "O 142 (Ga3) 2.61 0.62 -0.02", "Zn 52 (3 O, was 4 O) 2.69 0.33 0.95", "O 158 (Ga3) 2.87 0.32 -0.25", "O 110 (Ga2Zn) 2.94 -0.06 -0.09", "O 101 (GaZn2) 2.95 -0.44 0.31", "O 97 (Ga3) 3.00 0.21 0.13", "O 122 (Ga2Zn) 3.12 0.36 0.24", "Ga 23 (4 O) 3.48 0.55 0.18", "O 90 (Ga2) 3.50 -0.76 0.01", "Zn 53 (4 O) 3.56 -0.10 0.28", "Ga 33 (4 O) 3.62 -0.20 0.18", "Ga 15 (4 O) 3.66 0.41 0.26", "Ga 28 (4 O) 3.76 -0.25 0.10", "Zn 64 (4 O) 3.87 0.12 0.07", "Ga 29 (4 O) 3.97 -0.47 -0.27", "O 115 (Ga2Zn) 3.98 0.50 0.23"]}, "initial-state_shifts_in_r²SCAN_of_the_cell's_95_O": {"mean_change_from_the_perfect_film_of_the_11_within_4_Å_eV": 0.06, "greatest_eV": {"here": 1.01, "at_the_same_sites_in_the_perfect_film": 1.01}, "number_over_+0.8_eV": {"here": 1, "at_the_same_sites_in_the_perfect_film": 1}}, "mean_seconds_for_one_hole_on_16_vCPUs,_with_the_last_two_starting_from_r²SCAN's_orbitals": {"the start in PBEsol": 322, "r²SCAN": 363, "LAK": 374, "HSE06": 3473}, "run_times": ["r²SCAN ground state, with core levels and field gradients, in VASP, 2 runs (167 to 168 atoms): 528 to 762 s each on 16 vCPUs (AMD EPYC).", "single points with a core hole in r²SCAN, then LAK, then HSE06, in VASP, 3 runs (167 atoms): 3,520 to 5,558 s each on 16 vCPUs (AMD EPYC, Intel Xeon).", "LAK ground state, with core levels and field gradients, in VASP (167 atoms): 578 s on 16 vCPUs (AMD EPYC).", "HSE06 ground state, with core levels and field gradients, in VASP (167 atoms): 2,081 s on 16 vCPUs (Intel Xeon)."]}